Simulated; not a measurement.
{"formula": "Y2MgGe2", "space_group": "P4/mbm", "property": "Seebeck coefficient against doping and temperature", "of": {"carriers": "electrons"}, "method": {"name": "Boltzmann equation at a constant relaxation time, on r²SCAN's bands with spin–orbit coupling", "program": "The DFT code and BoltzTraP2 26.3.1", "known_error": "In our tests on six undoped semimetals at 300 K, it had the wrong sign in four, and missed the measured coefficients by 9 to 177 μV/K. In later tests with the DFT code on ScAs and WSi₂, whose bands overlap by over 1 eV, it had the right signs, and missed their small coefficients by up to 7 μV/K. Our only test on a doped crystal whose bands overlap by over 0.1 eV in r²SCAN was Cu₃SbSe₄, which is really a semiconductor, and there it missed measured coefficients by up to 340 μV/K."}, "notes": ["Each mass is that of one parabolic band with as many electrons and the same conductivity or Seebeck coefficient. Those are of the electrons alone, and count the undoped crystal's own among them.", "The values without an axis are for grains of all orientations side by side.", "While one sign of carrier conducts, the coefficient depends on how the relaxation time changes with energy, and not on its length. The second set of values has scattering in proportion to the density of states, which in doped crystals missed measurements by more, nearly always falling short, and sometimes had the wrong sign. Among undoped semimetals it had the measured sign in CoSi, NbP, NbAs, TaAs and ScAs, but on r²SCAN's bands not in Fe₂VAl.", "Doping only moves the Fermi level in the static crystal's bands, which is crude at 10²¹ per cm³. Phonon drag and polarons are left out, and whether the crystal can be so doped or so heated isn't calculated."], "caution": "Some of these results are doubtful; see the notes after them.", "values": {"net_doping_per_cm3": [1e+18, 1e+19, 1e+20, 1e+21], "seebeck_coefficient_microvolt_per_K": {"300 K": [2, 2, 2, 3], "600 K": [4, 4, 5, 6], "900 K": [7, 7, 7, 8]}, "seebeck_coefficient_with_scattering_by_density_of_states_microvolt_per_K": {"300 K": [6, 6, 7, 9], "600 K": [9, 9, 10, 12], "900 K": [9, 9, 9, 11]}, "seebeck_coefficient_by_axis_microvolt_per_K": {"a": {"300 K": [8, 8, 8, 8], "600 K": [15, 15, 15, 15], "900 K": [23, 23, 23, 21]}, "c": {"300 K": [-3, -3, -3, -1], "600 K": [-7, -7, -6, -3], "900 K": [-10, -10, -9, -5]}}, "conductivity_over_relaxation_time_1e18_per_ohm_m_s": {"300 K": [140, 140, 140, 140], "600 K": [140, 140, 140, 140], "900 K": [140, 140, 140, 140]}, "conductivity_over_relaxation_time_by_axis_1e18_per_ohm_m_s": {"a": {"300 K": [110, 110, 110, 99], "600 K": [110, 110, 110, 99], "900 K": [110, 110, 110, 100]}, "c": {"300 K": [210, 210, 210, 220], "600 K": [210, 210, 210, 220], "900 K": [210, 210, 210, 210]}}, "undoped_seebeck_coefficient_microvolt_per_K": {"300 K": 2, "600 K": 4, "900 K": 7}, "undoped_seebeck_coefficient_with_scattering_by_density_of_states_microvolt_per_K": {"300 K": 6, "600 K": 9, "900 K": 9}, "undoped_seebeck_coefficient_by_axis_microvolt_per_K": {"a": {"300 K": 8, "600 K": 15, "900 K": 23}, "c": {"300 K": -3, "600 K": -7, "900 K": -10}}, "undoped_conductivity_over_relaxation_time_1e18_per_ohm_m_s": {"300 K": 140, "600 K": 140, "900 K": 140}, "undoped_conductivity_over_relaxation_time_by_axis_1e18_per_ohm_m_s": {"a": {"300 K": 110, "600 K": 110, "900 K": 110}, "c": {"300 K": 210, "600 K": 210, "900 K": 210}}, "undoped_carriers_of_each_sign_per_cm3": {"300 K": 9.7e+20, "600 K": 1e+21, "900 K": 1.1e+21}, "fermi_level_above_the_conduction_band_bottom_eV": {"300 K": [0.42, 0.42, 0.43, 0.51], "600 K": [0.42, 0.42, 0.43, 0.51], "900 K": [0.42, 0.42, 0.43, 0.51]}, "conductivity_mass_in_electron_masses": {"300 K": [0.42, 0.42, 0.43, 0.56], "600 K": [0.45, 0.45, 0.46, 0.58], "900 K": [0.5, 0.5, 0.51, 0.62]}, "seebeck_mass_in_electron_masses": {"300 K": [0.62, 0.61, 0.61, 0.63], "600 K": [0.68, 0.68, 0.68, 0.68], "900 K": [0.73, 0.73, 0.72, 0.72]}, "overlap_of_these_bands_eV": 0.85}, "structure": {"cell": {"a": 7.264, "c": 4.242}, "sites": [["Y", "4g", 0.1781, 0.6781, 0], ["Mg", "2b", 0, 0, 0.5], ["Ge", "4h", 0.3775, 0.8775, 0.5]], "relaxed_in": "r²SCAN", "starting_structure": "a calculated one from the Materials Project"}, "ground_state": {"method": "r²SCAN", "program": "dft", "energy_above_hull_meV_per_atom": 0, "magnetic_order": "none"}, "notes_on_the_results": {"notes": ["The undoped crystal's own electrons and holes change the coefficient by 10 μV/K or more up to 10²¹ per cm³ at 300 K, up to 10²¹ at 600 K and up to 10²¹ at 900 K, and the second set's often at heavier doping and lower temperature too. Those values, of which some even have their sign reversed, hang on the overlap, and on giving electrons and holes the same relaxation time. r²SCAN can close a real gap. HSE06 gives these bands no gap.", "The bands have an overlap of 0.85 eV, against an overlap of 0.81 eV without spin–orbit coupling. A narrow gap or an overlap can change much with the method, and these results with it.", "Within 0.3 eV of their bottom, the conduction bands have minima at a point near k = (0.45, 0, 0) (4 valleys). Here k is in the reciprocal axes of the conventional cell. Valleys with a barrier of under 15 meV between them count as one.", "BoltzTraP2 interpolated the bands from 672 k-points that symmetry leaves distinct, and misses further points in and around the overlap by about 6 meV.", "If the real crystal has a gap, even HSE06 may leave it too narrow or closed, since the structure was relaxed without one, which can move the bonds that set it.", "The undoped values hang on the overlap, and the coefficient above all on the assumption that electrons and holes have the same relaxation time.", "No doping that was calculated gives the coefficient the carriers' own sign, so they have no power factor."]}, "run_times": {"this_property": ["r²SCAN+SOC single point with band energies, 4 runs (10 atoms, 224 k-points): from 17 s (bands at 30 k-points) to 66 s (bands at 244 k-points) on 16 vCPUs (AMD EPYC), summing to 3.0 min.", "BoltzTraP2, band interpolation and Boltzmann transport (10 atoms, 11 bands, 672 irreducible k-points): 26 s on 4 vCPUs (AMD EPYC).", "BoltzTraP2, band interpolation and search for valleys (10 atoms, 11 bands, 672 irreducible k-points): 20 s on 4 vCPUs (AMD EPYC).", "Together these used 52 vCPU-minutes."]}}